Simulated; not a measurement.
{"formula": "Ta2VTe6", "space_group": "C2/m", "property": "magnetic moments under pressure", "method": {"name": "r²SCAN+rVV10, from cells of slightly less and more volume with the shape and atoms relaxed, at 0 K", "program": "dft", "known_error": "In our tests of r²SCAN on three strongly magnetic metals, the net moment's fall with pressure was within 12% of the measured one in two of them, but three times too small in YFe₂, and in 29 crystals whose d ln m/d ln V was 1 or more, another meta-GGA found no magnetic order in half, and typically differed by a factor of two in the rest."}, "notes": ["Its molecules, chains or layers are only weakly bound to one another, so the modulus, and any slope per GPa, is rough.", "The values leave out spin–orbit coupling.", "The remaining notes are on the crystal's structure and ground state.", "r²SCAN+rVV10 can give a metal moments that are too large, or that the real one lacks, and can choose the wrong order."], "caution": "The crystal's structure or ground state is in some doubt; see the notes after the results.", "structure": {"cell": {"a": 17.636, "b": 3.711, "c": 8.206, "beta": 110.09}, "sites": [["Ta", "4i", 0.3494, 0, 0.6914], ["V", "2a", 0, 0, 0], ["Te", "4i", 0.1653, 0, 0.0711], ["Te", "4i", 0.173, 0, 0.5776], ["Te", "4i", 0.4928, 0, 0.25]], "relaxed_in": "r²SCAN+rVV10", "starting_structure": "a calculated one from the Alexandria database"}, "values": {"log_moment_slope_with_log_volume": 0.4, "hydrostatic_bulk_modulus_GPa": 27.7}, "ground_state": {"method": "r²SCAN+rVV10", "program": "dft", "energy_above_hull_meV_per_atom": 32, "magnetic_order": "antiferromagnetic"}, "notes_on_the_results": {"notes": ["With 2% less and more volume (steps of 0.02 in ln V), and the shape and atoms relaxed, in the same magnetic order, the pressure changes by +0.61 and −0.50 GPa, which is a bulk modulus of 27.7 GPa. Each 1% of volume changes a by 0.46%, b by 0.21% and c by 0.45%, and the angles too.", "The integral of the spin density's size, which is 0.34 μB per atom, changes by −0.81% when squeezed and by +0.80% when stretched, so d ln m/d ln V is 0.40.", "The remaining notes are on the crystal's structure and ground state.", "In its magnetic order, a distortion shifts atoms by up to 0.01 Å, which is averaged out in the structure that is given."]}, "run_times": {"this_property": ["r²SCAN+rVV10 relaxation in a fixed cell, 11 runs (18 atoms, 210 k-points, spin-polarised): from 96 s (1 step) to 3.8 min (5 steps) on 16 vCPUs, summing to 26 min."]}}